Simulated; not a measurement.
{"material": "amorphous Ta₆₅Sc₃₅ oxide", "nominal_atomic_percent": {"O": 68.25, "Sc": 11.11, "Ta": 20.63}, "how_its_cells_were_made": "The learned potential PET-MAD-S 1.6 cooled 6 melts of about 101 atoms (starting temperature 4000 to 4400 K) at 88 to 97 K/ps, with its pressure corrected to DFT's, to 45% of their starting temperature, and then to 300 K in a few ps. VASP, in r²SCAN+rVV10 without spin, then relaxed each glass's atoms and volume at 0 K. Springs kept the hot anions from pairing. So fast a quench leaves more disorder than a real glass has, and the composition may really crystallise or unmix.", "cell": "Number 1 of 6. One cell's values scatter about the glass's.", "atoms_in_the_cell": {"O": 69, "Sc": 11, "Ta": 21}, "structure": {"method": "A learned potential's quench, last relaxed in r²SCAN+rVV10 by our DFT code.", "cubic_cell_side_angstrom": 10.998, "positions_angstrom": {"O": [[9.81, 2.22, 0.55], [0.85, 6.61, 6.0], [3.61, 10.79, 1.77], [4.92, 8.3, 2.36], [1.65, 4.68, 9.53], [1.56, 1.3, 9.73], [5.98, 10.59, 2.89], [5.42, 7.62, 8.22], [8.93, 1.87, 9.21], [9.38, 4.95, 6.62], [10.37, 10.72, 10.95], [3.21, 9.33, 3.95], [5.16, 5.0, 0.03], [3.0, 6.76, 9.56], [7.59, 9.53, 8.02], [0.08, 2.55, 8.2], [5.72, 4.99, 7.65], [7.06, 2.93, 0.9], [1.88, 4.45, 7.08], [8.36, 0.75, 2.49], [1.27, 4.2, 1.79], [7.11, 6.22, 2.39], [7.06, 8.76, 4.28], [3.47, 6.29, 6.8], [0.75, 4.38, 4.67], [9.69, 8.36, 6.54], [3.38, 2.69, 0.65], [4.25, 2.97, 8.91], [10.91, 6.56, 8.31], [6.0, 9.89, 9.97], [1.37, 8.78, 1.71], [5.86, 1.06, 8.19], [3.39, 6.61, 1.29], [2.29, 6.76, 3.65], [6.78, 3.52, 9.49], [5.13, 2.65, 5.98], [1.19, 9.11, 10.08], [6.05, 7.37, 0.03], [7.88, 6.66, 9.41], [4.82, 7.81, 5.15], [9.43, 7.53, 1.5], [4.6, 2.11, 3.11], [7.31, 7.28, 6.35], [9.92, 2.39, 5.88], [3.86, 9.07, 0.0], [5.97, 9.9, 6.19], [4.24, 0.23, 5.02], [5.57, 0.87, 0.56], [2.07, 2.03, 3.74], [0.42, 6.77, 0.19], [10.06, 9.83, 2.18], [1.11, 1.09, 1.6], [5.06, 4.78, 2.61], [5.97, 5.3, 5.17], [9.68, 8.4, 9.97], [3.56, 3.89, 4.72], [7.59, 2.76, 7.05], [3.83, 9.97, 8.33], [8.57, 10.62, 5.08], [9.35, 4.34, 9.2], [9.66, 4.24, 2.95], [8.93, 4.98, 0.57], [10.43, 1.7, 3.42], [9.51, 6.62, 4.13], [7.26, 9.42, 1.01], [7.03, 2.72, 3.96], [1.85, 8.17, 7.8], [2.51, 1.77, 6.76], [10.72, 10.68, 8.09]], "Sc": [[10.96, 8.72, 8.27], [2.38, 5.45, 5.19], [1.94, 5.46, 0.34], [8.03, 9.73, 2.84], [2.12, 2.87, 8.5], [9.74, 6.17, 9.96], [6.05, 5.99, 9.44], [5.18, 2.9, 10.79], [6.49, 1.57, 2.31], [7.59, 8.55, 10.05], [8.72, 1.57, 4.59]], "Ta": [[8.46, 3.27, 10.6], [5.4, 6.68, 6.53], [7.86, 9.11, 6.1], [5.68, 10.27, 8.13], [2.87, 8.09, 2.59], [2.9, 8.67, 9.41], [0.38, 3.42, 3.22], [10.03, 6.54, 5.92], [5.81, 3.05, 7.74], [9.4, 3.2, 7.45], [2.98, 1.5, 2.0], [5.35, 9.99, 0.88], [1.82, 6.05, 8.05], [5.31, 6.32, 1.42], [5.07, 9.56, 4.37], [10.79, 0.96, 9.38], [5.45, 3.86, 4.17], [8.91, 5.92, 2.34], [3.39, 1.89, 5.22], [10.81, 8.7, 0.61], [10.25, 0.73, 1.71]]}}, "density": {"method": "The volume that VASP's r²SCAN+rVV10 gave after the learned potential's quench.", "known_error": "It was 4% from the measured density (root mean square) in 45 oxide glasses and dense films.", "g_per_cm3": 6.74}, "thermal_conductivity": {"method": "Calculated by the harmonic theory of Allen and Feldman, in r²SCAN+rVV10 without spin, by our plane-wave PAW DFT code. That relaxed the cell's atoms again at its volume, to 0.003 eV/Å, and found its force constants by perturbation theory, at 500 eV and Γ. They were interpolated to 4×4×4 wavevectors, with the long-ranged forces of the Born charges. A mode's diffusivity sums its couplings to the others by the heat flux, and we gave that sum's delta function a Gaussian's standard deviation of 1.1 meV, which is four spacings of the lower half of the modes. The modes have Bose–Einstein statistics, and the structure is frozen at every temperature. Anharmonicity, the long free paths of sound waves, any electrons' heat and a film's interfaces are left out.", "known_error": "It usually reads low, and it failed its check on films. For about 55 bulk oxide glasses at room temperature, it gave a median 0.8 of the measured value, and 0.65 to 1.1 for eight in ten. About a quarter of those were measured as diffusivities, which we multiplied by our own heat capacities. For 19 oxide and nitride films the median was 0.8 too, but that range was 0.5 to 1.6, and it predicted the changes between one laboratory's films no better than assuming none. In–Zn and In–Ga–Zn oxides read 0.45 to 0.75, and no oxide of Hf or Zr could be checked. Other temperatures are nearly unchecked, and the cold values can be much lower still, as Si₃N₄'s was at 100 K.", "cautions": ["Some of these results are doubtful; see the notes after them."], "at_300_k_w_per_m_k": 0.805, "along_x_y_and_z_at_300_k_w_per_m_k": [0.758, 0.837, 0.82], "by_temperature_w_per_m_k": {"100 K": 0.39, "150 K": 0.544, "200 K": 0.659, "250 K": 0.743, "300 K": 0.805, "400 K": 0.885, "500 K": 0.931, "600 K": 0.96}, "notes_on_the_results": {"cautions": ["In this cell, some interpolated modes away from Γ are imaginary, and are left out.", "In this cell, halving or doubling the Gaussian changes the value at 100 K by 11%."]}}, "dielectric_response": {"method": "Perturbation theory in r²SCAN+rVV10 by our DFT code, on a shifted 2×2×2 mesh, with the ions' part from the harmonic modes at Γ. One soft mode can dominate that part in a cell.", "known_error": "These weren't themselves checked against measurements. In 356 oxide cells both constants were a median 2% above those of a method in VASP, whose static constant erred by about 25% against measured oxides. That one was 1.6 to 1.8 times too high for five of nine films with much La or Zr, and only 0.4 to 0.6 of the four highest measured constants, those of Nb₂O₅, SrTa₂O₆, LaLuO₃ and a bismuth borate.", "electronic_dielectric_constant": 4.33, "static_dielectric_constant": 18.3, "mean_born_charges_e": {"O": -2.49, "Sc": 3.99, "Ta": 6.08}}, "run_times": ["r²SCAN+rVV10 relaxation, perturbation theory with a field and Allen–Feldman sums in our DFT code (101 atoms): 581 s on 16 vCPUs (AMD EPYC)."]}